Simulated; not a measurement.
{"formula": "Tm2Fe2Si2C", "space_group": "C2/m", "property": "magnetic ordering temperature, exchange couplings and magnons", "method": {"name": "r²SCAN linear response, with a classical Monte Carlo", "program": "Our DFT code and UppASD 6.0.2"}, "notes": ["The spins are turned slightly, with all the electrons free to relax, and the energy is mapped on E = −Σ J e·e over pairs of unit vectors, so a positive J favours parallel spins.", "The response is on a k-mesh of 486 points, with 152 empty bands and a smearing of 0.1 eV.", "The model leaves out anisotropy, which can hold a collinear order against a small gain.", "The Curie–Weiss temperature is much rougher than an ordering temperature, and can have the wrong sign where couplings compete.", "A coupling's neighbours are the number of such pairs that an atom of its first site has, on average.", "The remaining notes are on the crystal's structure and ground state.", "Tm is calculated as trivalent, with its 4f electrons held in the core, so their moment and levels are left out. Its PAW file is pslibrary's, regenerated with an added f projector that was set by agreement with VASP.", "r²SCAN can give a metal moments that are too large, or that the real one lacks, and can choose the wrong order."], "caution": "Some of these results are doubtful; see the notes after them.", "values": {"neel_temperature_without_4f_moments_K": null, "mean_field_temperature_without_4f_moments_K": null, "curie_weiss_temperature_without_4f_moments_K": -642, "model_keeps_the_order": false, "magnon_bandwidth_meV": null, "mean_spins_with_what_they_induce_μB": {"Fe": 1.21}, "chief_couplings": [{"pair": "Fe–Fe", "distance_Å": 2.88, "neighbours": 1, "spins": "opposed", "J_meV": -34.9}, {"pair": "Fe–Fe", "distance_Å": 2.88, "neighbours": 1, "spins": "parallel", "J_meV": 15.0}, {"pair": "Fe–Fe", "distance_Å": 3.57, "neighbours": 1, "spins": "opposed", "J_meV": -107.6}, {"pair": "Fe–Fe", "distance_Å": 3.88, "neighbours": 2, "spins": "opposed", "J_meV": -13.2}, {"pair": "Fe–Fe", "distance_Å": 5.0, "neighbours": 1, "spins": "parallel", "J_meV": 10.3}, {"pair": "Fe–Fe", "distance_Å": 5.27, "neighbours": 1, "spins": "parallel", "J_meV": 7.3}, {"pair": "Fe–Fe", "distance_Å": 5.27, "neighbours": 1, "spins": "parallel", "J_meV": -2.2}, {"pair": "Fe–Fe", "distance_Å": 5.62, "neighbours": 4, "spins": "half opposed", "J_meV": -6.1}, {"pair": "Fe–Fe", "distance_Å": 6.33, "neighbours": 1, "spins": "opposed", "J_meV": 7.6}, {"pair": "Fe–Fe", "distance_Å": 6.33, "neighbours": 1, "spins": "opposed", "J_meV": -1.9}]}, "structure": {"cell": {"a": 10.448, "b": 3.883, "c": 6.676, "beta": 129.17}, "sites": [["Tm", "4i", 0.4416, 0, 0.1745], ["Fe", "4i", 0.2024, 0, 0.3048], ["Si", "4i", 0.1565, 0, 0.6047], ["C", "2a", 0, 0, 0]], "relaxed_in": "r²SCAN", "starting_structure": "a calculated one from the Materials Project"}, "measured": ["The measured magnetic order of its Tm atoms is antiferromagnetic, by neutron powder diffraction, on a polycrystal, at low temperature (Susilo et al., Physical Review B, 2019). The calculation holds the 4f electrons of Tm in the core, and so leaves out their moments.", "The measured Néel temperature of its Tm atoms is 2.6 ± 0.3 K, on a polycrystal (Susilo et al., Physical Review B, 2019). The calculation holds the 4f electrons of Tm in the core, and so leaves out their moments.", "A real order can be non-collinear, or repeat over a longer distance than any of the few arrangements that are calculated."], "ground_state": {"method": "r²SCAN", "program": "our DFT code", "energy_above_hull_meV_per_atom": 0, "magnetic_order_without_4f_moments": "antiferromagnetic"}, "notes_on_the_results": {"notes": ["With all its spins parallel, the crystal lies 23 meV per spin above this order in r²SCAN, which is far less than in the model. So its spins don't follow the model, and none of these values can be relied on.", "In this calculation it is a metal. The 4f spins of Tm are left out, since those electrons are held in the core. So these results are for the other spins alone. In the real crystal the 4f spins couple to those, which can change the order, its temperature and its magnons, most where the other spins' own couplings are weak.", "All of one atom's couplings add up to: Fe +197 meV. In such a sum each counts as positive where it favours this order. The model fades them out between 7 and 14 Å, and each sum is of the faded ones, though the chief couplings are given whole. Pairs that the crystal's symmetry relates have different couplings in this order, which no Heisenberg model on a rigid lattice would give. One cause may be that the order strains the cell, so that the pairs' lengths differ from those listed by up to 0.02 Å. The couplings are therefore averaged for all but the magnons, and then add up to: Fe +143 meV. In the model, parallel spins lie 155 meV per spin above this order, with the structure held.", "Cooled in UppASD, the model ends in a spiral or canted state, 2.0 meV per spin below this order. That gain is 2.8% of the cooled state's energy. In that state the Fe–Fe pairs at 5.62 Å that are parallel in this order have a mean cosine of −0.14, and the Fe–Fe pairs at 5.62 Å that are opposed in this order have a mean cosine of −0.07.", "In a classical Monte Carlo (UppASD) the cooled state orders at 134 K, against 569 K in mean field. Since that state isn't the collinear order that was calculated, neither of its temperatures is given as a value. Couplings from small turns may not hold so far from the calculated order, so they suggest only that turning some spins would lower it.", "The remaining notes are on the crystal's structure and ground state.", "In its magnetic order, a distortion shifts atoms by up to 0.01 Å, which is averaged out in the structure that is given."]}, "run_times": {"this_property": ["Our DFT code, r²SCAN single point (14 atoms, 75 k-points, spin-polarised, light settings): 11 s on 16 vCPUs (AMD EPYC).", "Our DFT code, r²SCAN single point with exchange couplings (14 atoms, 486 k-points, spin-polarised): 1.7 h on 16 vCPUs (AMD EPYC).", "UppASD, classical Heisenberg Monte Carlo temperature scan with the model's ground state and spin waves (4 spins and 452 couplings per cell, supercells of some thousands of spins): 3.0 min on 16 vCPUs (AMD EPYC).", "Together these used 28 vCPU-hours."]}}